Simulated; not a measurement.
{"material": "amorphous SiO₂/largely crystalline HfO₂ with an oxide layer of U, at 10.9×10¹⁴ cations/cm²", "family": "thinner and thicker dipole layers between amorphous silica and largely crystalline hafnia", "design": {"dopant": "U", "codopant": null, "share": 50, "cations": 12}, "added_cations_1e14_per_cm2": {"U": 10.88}, "method": "Learned potentials made this structure. NEP89 quenched the two films, and PET-MAD relaxed them, and then, with every mass set to 25 u, melted the middle of the stack at 5000 K, held it at 3200 K for 4.5 ps, cooled it to 1400 K in 9 ps and then to 100 K, and relaxed it. r²SCAN at 500 eV (PAW, Γ point, dipole correction) then relaxed it for up to 12 steps, towards 0.12 eV/Å. Atoms tagged 0 stayed where the potentials put them, and those tagged 2 moved as one body. The undoped stacks' and crystalline oxides' values were calculated beforehand in the DFT code, with the same PAW files. A threshold shift is the vacuum step of a blank, which is the same stack with a layer of HfO₂, less this stack's. The blank's layer has as many cations as this one. What HSE06 adds to the blank is taken from a blank with eight. No cell was tested for whether bonds still join the silica to the hafnia.", "check_against_measurements": "At this dose the method failed its check. With La, Al and Y, mean shifts from the blank were 0.37 V off, where predicting no shift gives 0.29, though the three came out in the measured order. From the stack with no layer, which wasn't the check's zero, they were 0.20 V off. The measured values were interpolated or scaled from other doses, and the other elements and quantities are unchecked at this one. No measured shift was compared for U.", "limits": "There is no silicon channel, gate metal or fixed charge, and the layer was put at the interface by hand. The potentials have no explicit long-range electrostatics. PET-MAD's energies favour large dipoles more than r²SCAN's do, so it probably exaggerates differences between layers. The slab's free faces can set its gap. The melt's height is fixed by an assumed volume for each oxide, which the added thickness mostly repeats.", "note": "This is one small glass. Its step scatters from glass to glass by 0.6 to 1.2 V, depending on the layer, so only the mean of many is a prediction. A state's shares are as the DFT code divides it among the atoms, and another division would give other shares.", "zero_of_the_shifts": "The blank only adds HfO₂ to HfO₂, which should shift nothing, yet its vacuum step lies 0.41 ± 0.05 V from that of the stack with no layer, for an unknown cause. So the zero of these shifts is unsure by about that much, and those from the blank were mostly more negative than the measured ones. This layer's mean shift is negative from the blank and positive from the stack with no layer, so the calculation doesn't show which way it moves a threshold.", "threshold_shift_of_all_cells_V": {"mean": -0.301, "standard_error": 0.068, "cells": 117, "mean_from_the_stack_with_no_layer": 0.096}, "r2SCAN": {"vacuum_step_hafnia_less_silica_eV": -1.524, "slab_gap_eV": 1.572, "highest_filled_state_shares": {"O": 0.77, "Si": 0.02, "Hf": 0.0, "U": 0.21}, "lowest_empty_state_shares": {"O": 0.1, "Si": 0.0, "Hf": 0.01, "U": 0.9}, "threshold_shift_V": -0.399, "largest_force_left_eV_per_angstrom": 0.087, "dopants": {"U": {"effective_coordination_number": 4.75, "oxygen_bond_angstrom": 2.025, "share_of_its_oxygens_on_Si": 0.14, "share_of_its_oxygens_on_Hf": 0.5}}, "Si_O_Si_bridges": 44, "oxygens_on_one_Si": 8, "O_O_bonds": 0}, "structure_from_the_learned_potentials": {"cell_angstrom": [10.5, 10.5, 33.0], "elements": "O O O O O O Si O Si Si Si O O O O O Si Si Si O O O O O O Si Si Si O O O Si O O O O Si O O O O Si O O O O Si Si O O Si Si O O Si O O O O O Si Si Si Si O O O Si O O O Si O O Hf O O Hf Hf Hf O O O Hf O O O O Hf O O O Hf O O Hf O O O O Hf O Hf O O Hf O O O O O O Hf Hf Hf O Hf Hf O O O Hf Hf O Hf O O O Hf O Hf O O O O O O O O Hf Hf O O Hf U O O O O O O U U O O O O O U O O U O O O O O O U O O U O O O O O U O O O O O U U O U U O O O O", "tags": "010001100100101110101101100111011110100001101111011100001100000110101010222211121121122122122121222111221222211122111111122211121211212121222211111111111111111111111111111111111111111111111111", "positions_angstrom": [[2.609, 7.785, 8.404], [3.344, 5.779, 11.076], [5.663, 5.964, 8.621], [4.306, 8.141, 6.456], [8.296, 1.01, 6.293], [1.836, 2.277, 21.413], [7.593, 10.473, 11.467], [8.242, 5.737, 7.616], [5.286, 4.387, 8.555], [8.076, 0.801, 14.373], [10.488, 8.053, 6.57], [6.395, 3.799, 7.546], [2.068, 3.745, 10.041], [2.153, 3.563, 5.836], [4.913, 3.881, 10.051], [1.712, 9.712, 9.487], [10.162, 5.463, 11.828], [8.825, 5.439, 6.13], [1.31, 8.191, 9.207], [3.838, 4.085, 7.893], [3.823, 1.008, 9.755], [7.709, 7.965, 20.281], [0.274, 1.742, 6.126], [7.331, 0.583, 12.942], [2.734, 7.871, 12.657], [6.728, 1.001, 6.623], [0.624, 3.317, 6.37], [2.498, 9.391, 13.15], [7.784, 6.937, 9.85], [7.755, 8.89, 11.592], [6.477, 1.127, 8.251], [5.343, 0.476, 9.313], [7.0, 0.595, 15.577], [6.235, 0.305, 10.639], [3.556, 3.327, 12.153], [6.797, 8.0, 7.64], [0.518, 3.86, 9.533], [1.538, 8.068, 6.052], [9.853, 0.628, 8.32], [2.889, 5.972, 6.381], [6.051, 10.086, 6.199], [2.176, 6.701, 11.72], [9.816, 2.813, 9.861], [4.785, 4.361, 5.476], [1.103, 1.279, 10.4], [10.406, 5.187, 10.227], [0.225, 10.177, 15.038], [10.06, 1.226, 9.836], [9.567, 6.902, 5.832], [8.96, 0.522, 10.785], [2.432, 0.352, 10.387], [7.836, 7.304, 11.414], [9.976, 4.324, 5.8], [4.895, 9.647, 8.521], [7.15, 6.618, 8.433], [6.222, 2.207, 5.639], [1.031, 9.752, 13.698], [1.134, 5.749, 12.516], [7.487, 4.775, 5.367], [0.604, 3.731, 7.924], [3.409, 4.463, 6.359], [5.507, 8.925, 7.202], [6.265, 3.812, 5.925], [3.453, 4.165, 10.786], [1.25, 7.438, 10.605], [0.049, 7.833, 8.222], [4.767, 8.62, 19.98], [2.859, 7.511, 6.821], [6.605, 6.618, 12.194], [9.984, 9.557, 6.221], [9.249, 6.782, 11.977], [9.77, 0.587, 6.713], [8.802, 3.804, 25.619], [1.809, 9.055, 25.626], [7.052, 10.469, 26.104], [3.552, 1.409, 27.633], [8.534, 0.389, 22.002], [6.23, 4.234, 20.509], [7.753, 9.182, 18.516], [5.304, 2.556, 27.207], [5.293, 6.666, 16.298], [5.076, 2.82, 21.449], [3.558, 9.1, 27.584], [8.675, 9.213, 23.269], [9.769, 8.407, 18.856], [1.805, 6.333, 25.816], [7.055, 6.66, 27.628], [1.124, 7.259, 19.945], [7.054, 5.219, 26.103], [1.805, 3.805, 25.622], [6.633, 0.095, 19.631], [5.307, 3.802, 25.62], [3.553, 10.468, 26.108], [9.831, 2.651, 22.484], [8.804, 9.053, 25.622], [0.025, 1.207, 17.849], [0.055, 6.66, 27.631], [5.302, 1.082, 25.819], [7.054, 1.41, 27.629], [9.557, 3.089, 17.974], [5.101, 3.889, 23.445], [1.294, 10.273, 18.61], [8.803, 2.557, 27.204], [3.555, 3.851, 27.578], [1.957, 10.343, 21.953], [1.806, 7.804, 27.208], [1.804, 1.083, 25.818], [0.053, 1.411, 27.631], [3.556, 6.658, 27.629], [3.476, 10.177, 23.969], [9.157, 7.235, 22.7], [6.008, 8.64, 14.448], [0.054, 10.47, 26.107], [3.554, 5.219, 26.103], [5.354, 9.297, 23.543], [4.246, 0.652, 17.179], [0.159, 0.851, 21.692], [3.511, 1.235, 22.137], [7.115, 5.096, 24.025], [0.076, 10.108, 23.896], [4.613, 1.404, 14.473], [5.305, 7.805, 27.204], [1.804, 2.556, 27.206], [0.053, 9.101, 27.582], [1.808, 9.052, 23.453], [0.057, 4.983, 24.0], [4.337, 7.966, 22.5], [8.804, 1.08, 25.816], [1.726, 5.301, 22.815], [5.302, 9.054, 25.62], [5.804, 7.304, 21.253], [8.061, 4.826, 21.382], [5.305, 6.331, 25.814], [7.082, 2.786, 22.955], [7.052, 9.102, 27.579], [8.629, 2.283, 14.497], [7.054, 3.853, 27.581], [0.047, 5.124, 21.474], [0.051, 3.852, 27.578], [0.054, 5.22, 26.104], [8.805, 7.805, 27.207], [8.805, 6.332, 25.817], [6.88, 8.211, 22.724], [6.888, 1.228, 21.297], [9.789, 7.26, 20.81], [7.882, 6.357, 14.765], [0.153, 6.536, 16.97], [4.552, 4.004, 16.129], [7.217, 4.833, 17.049], [5.922, 9.246, 17.45], [7.953, 7.49, 17.311], [4.121, 3.564, 14.151], [4.494, 10.084, 18.75], [5.5, 5.398, 21.999], [7.121, 10.273, 24.086], [3.194, 5.224, 18.323], [2.138, 2.364, 18.245], [3.031, 8.405, 17.737], [2.77, 3.422, 19.639], [10.174, 9.199, 21.536], [2.292, 3.477, 14.627], [5.056, 5.278, 17.644], [1.536, 7.216, 22.818], [0.577, 1.898, 13.02], [2.882, 4.692, 21.108], [4.291, 5.961, 13.91], [0.471, 1.153, 15.767], [2.839, 10.348, 11.877], [6.088, 6.371, 14.221], [3.773, 1.025, 20.011], [9.186, 10.141, 14.546], [1.134, 8.317, 18.05], [5.934, 4.049, 13.837], [3.442, 9.513, 14.463], [0.89, 4.287, 19.305], [8.931, 0.121, 17.819], [9.593, 4.231, 12.652], [8.693, 4.086, 23.292], [9.133, 5.636, 19.146], [7.611, 2.743, 20.085], [5.899, 6.017, 19.514], [10.079, 4.369, 15.534], [5.067, 3.621, 18.899], [9.607, 3.756, 19.874], [5.193, 10.212, 15.271], [5.325, 0.233, 22.123], [8.886, 5.807, 16.874], [0.054, 3.095, 14.229], [3.824, 2.42, 23.646], [10.224, 1.602, 19.928], [0.535, 9.109, 16.204], [3.484, 5.1, 23.91]]}, "structure_after_r2SCAN": {"cell_angstrom": [10.5, 10.5, 33.0], "elements": "O O O O O O Si O Si Si Si O O O O O Si Si Si O O O O O O Si Si Si O O O Si O O O O Si O O O O Si O O O O Si Si O O Si Si O O Si O O O O O Si Si Si Si O O O Si O O O Si O O Hf O O Hf Hf Hf O O O Hf O O O O Hf O O O Hf O O Hf O O O O Hf O Hf O O Hf O O O O O O Hf Hf Hf O Hf Hf O O O Hf Hf O Hf O O O Hf O Hf O O O O O O O O Hf Hf O O Hf U O O O O O O U U O O O O O U O O U O O O O O O U O O U O O O O O U O O O O O U U O U U O O O O", "tags": "010001100100101110101101100111011110100001101111011100001100000110101010222211121121122122122121222111221222211122111111122211121211212121222211111111111111111111111111111111111111111111111111", "positions_angstrom": [[2.609, 7.785, 8.404], [3.333, 5.818, 11.014], [5.663, 5.964, 8.621], [4.306, 8.141, 6.456], [8.296, 1.01, 6.293], [1.949, 2.264, 21.44], [7.609, 10.45, 11.446], [8.242, 5.737, 7.616], [5.286, 4.387, 8.555], [8.136, 0.667, 14.385], [10.488, 8.053, 6.57], [6.395, 3.799, 7.546], [2.083, 3.722, 10.069], [2.153, 3.563, 5.836], [4.916, 3.886, 10.056], [1.723, 9.766, 9.38], [10.209, 5.457, 11.818], [8.825, 5.439, 6.13], [1.312, 8.231, 9.184], [3.838, 4.085, 7.893], [3.833, 1.025, 9.74], [7.826, 7.919, 20.39], [0.274, 1.742, 6.126], [7.384, 0.49, 12.96], [2.82, 7.873, 12.657], [6.728, 1.001, 6.623], [0.624, 3.317, 6.37], [2.532, 9.394, 13.105], [7.752, 6.87, 9.881], [7.814, 8.87, 11.531], [6.477, 1.127, 8.251], [5.351, 0.474, 9.31], [7.048, 0.471, 15.59], [6.234, 0.287, 10.648], [3.6, 3.434, 12.205], [6.797, 8.0, 7.64], [0.54, 3.864, 9.53], [1.538, 8.068, 6.052], [9.853, 0.628, 8.32], [2.889, 5.972, 6.381], [6.051, 10.086, 6.199], [2.197, 6.754, 11.691], [9.818, 2.838, 9.865], [4.785, 4.361, 5.476], [1.09, 1.282, 10.402], [10.465, 5.215, 10.218], [0.284, 10.064, 15.086], [10.051, 1.249, 9.823], [9.567, 6.902, 5.832], [8.951, 0.554, 10.779], [2.426, 0.371, 10.332], [7.833, 7.278, 11.428], [9.976, 4.324, 5.8], [4.895, 9.647, 8.521], [7.15, 6.618, 8.433], [6.222, 2.207, 5.639], [1.079, 9.662, 13.736], [1.158, 5.817, 12.51], [7.487, 4.775, 5.367], [0.604, 3.731, 7.924], [3.409, 4.463, 6.359], [5.507, 8.925, 7.202], [6.265, 3.812, 5.925], [3.464, 4.198, 10.785], [1.261, 7.546, 10.624], [0.049, 7.833, 8.222], [4.85, 8.59, 20.127], [2.859, 7.511, 6.821], [6.595, 6.682, 12.292], [9.984, 9.557, 6.221], [9.221, 6.711, 12.009], [9.77, 0.587, 6.713], [8.912, 3.843, 25.754], [1.92, 9.094, 25.761], [7.163, 10.508, 26.239], [3.663, 1.448, 27.768], [8.639, 0.431, 22.121], [6.329, 4.271, 20.602], [7.883, 9.064, 18.642], [5.414, 2.595, 27.342], [5.256, 6.655, 16.394], [5.31, 2.812, 21.594], [3.668, 9.14, 27.719], [8.766, 9.271, 23.426], [9.902, 8.276, 18.959], [1.916, 6.372, 25.951], [7.166, 6.699, 27.763], [1.35, 7.381, 20.09], [7.164, 5.258, 26.238], [1.915, 3.845, 25.757], [6.738, 0.035, 19.762], [5.418, 3.841, 25.755], [3.664, 10.507, 26.242], [9.971, 2.716, 22.483], [8.914, 9.092, 25.757], [0.108, 1.125, 17.882], [0.166, 6.699, 27.766], [5.413, 1.121, 25.954], [7.165, 1.45, 27.764], [9.676, 3.002, 17.976], [5.22, 3.922, 23.576], [1.357, 10.204, 18.662], [8.914, 2.596, 27.339], [3.666, 3.89, 27.713], [2.054, 10.367, 22.087], [1.917, 7.844, 27.343], [1.915, 1.122, 25.953], [0.164, 1.45, 27.766], [3.666, 6.697, 27.764], [3.598, 10.222, 24.088], [9.306, 7.302, 22.894], [5.982, 8.611, 14.533], [0.165, 10.509, 26.242], [3.665, 5.258, 26.237], [5.468, 9.298, 23.683], [4.324, 0.596, 17.255], [0.252, 0.861, 21.789], [3.628, 1.227, 22.251], [7.224, 5.104, 24.152], [0.184, 10.149, 24.01], [4.766, 1.437, 14.565], [5.416, 7.844, 27.339], [1.915, 2.595, 27.341], [0.164, 9.14, 27.717], [1.928, 9.101, 23.614], [0.175, 4.956, 24.102], [4.467, 7.952, 22.663], [8.915, 1.119, 25.951], [1.881, 5.346, 22.97], [5.413, 9.093, 25.754], [5.922, 7.324, 21.376], [8.199, 4.733, 21.534], [5.416, 6.37, 25.949], [7.264, 2.748, 23.196], [7.162, 9.141, 27.714], [8.711, 2.144, 14.537], [7.165, 3.892, 27.715], [0.197, 5.386, 21.588], [0.162, 3.892, 27.712], [0.164, 5.26, 26.239], [8.915, 7.844, 27.342], [8.916, 6.371, 25.951], [7.007, 8.27, 22.82], [6.961, 1.208, 21.382], [10.025, 7.266, 21.04], [7.911, 6.379, 14.816], [0.146, 6.419, 17.078], [4.539, 4.02, 16.215], [7.21, 4.778, 17.014], [6.02, 9.223, 17.606], [8.028, 7.41, 17.393], [4.184, 3.55, 14.204], [4.617, 10.053, 18.874], [5.644, 5.409, 22.113], [7.22, 10.312, 24.216], [3.193, 5.176, 18.433], [2.143, 2.362, 18.369], [3.152, 8.392, 17.863], [2.796, 3.437, 19.742], [10.275, 9.234, 21.622], [2.356, 3.383, 14.661], [5.083, 5.265, 17.732], [1.646, 7.261, 22.979], [0.594, 1.784, 13.073], [2.969, 4.68, 21.267], [4.318, 5.93, 13.958], [0.521, 1.042, 15.81], [2.809, 10.334, 11.819], [6.112, 6.357, 14.3], [3.946, 1.037, 20.115], [9.239, 10.007, 14.609], [1.252, 8.237, 18.134], [5.999, 4.064, 13.915], [3.517, 9.641, 14.373], [0.896, 4.302, 19.48], [9.033, 0.018, 17.923], [9.728, 4.162, 12.621], [8.802, 4.062, 23.45], [8.986, 5.39, 19.173], [7.657, 2.724, 20.124], [5.958, 6.026, 19.602], [10.064, 4.352, 15.491], [5.114, 3.645, 19.006], [9.608, 3.638, 19.906], [5.2, 10.197, 15.378], [5.432, 0.232, 22.252], [8.911, 5.701, 16.899], [0.088, 3.036, 14.223], [3.898, 2.48, 23.708], [10.281, 1.548, 19.996], [0.647, 8.999, 16.256], [3.63, 5.154, 24.042]]}, "run_times": ["melt and quench of 2 cells with the learned potential PET-MAD, 64 runs (192 atoms): 3,184 to 7,906 s each on 4 vCPUs (AMD EPYC, Intel Xeon).", "r²SCAN relaxation, 128 runs (192 atoms): 1,016 to 10,690 s each on 16 vCPUs (AMD EPYC, Intel Xeon).", "HSE06 single point, 4 runs (192 atoms): 844 to 1,442 s each on 16 vCPUs (AMD EPYC)."]}